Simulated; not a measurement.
{"formula": "AgCoF6", "space_group": "P-1", "property": "magnetic ground state among collinear orders", "method": {"name": "r²SCAN+U+rVV10 (U = 2.3 eV on Co)", "program": "dft", "known_error": "On oxides and halides with a U in our tests, it told rightly whether a magnet has a net moment or is an antiferromagnet in 158 of 184, missed measured ordered moments by 0.3 μB on average, and gave an order to 10 of 11 that really have none. Its competing phases and elements may have used one too. Put on one zero, their energies agreed within 0.13 meV per atom in nine of ten, but about one magnetic run in fifty ended in another state."}, "notes": ["The moments are spins alone, and a site's is that within a sphere whose radius is about 0.4 of its atom's shortest bond.", "A label such as F1 counts that element's sites, in the structure's order.", "In our tests on five chlorides and bromides, the gap in r²SCAN with a U was up to 1.5 eV too narrow. We have tested no fluoride, whose gap may be several eV too narrow."], "caution": "Some of these results are doubtful; see the notes after them.", "structure": {"cell": {"a": 4.846, "b": 4.898, "c": 5.343, "alpha": 64.71, "beta": 89.09, "gamma": 63.6}, "sites": [["Ag", "1a", 0, 0, 0], ["Co", "1f", 0.5, 0, 0.5], ["F", "2i", 0.1056, 0.1456, 0.2536], ["F", "2i", 0.2424, 0.1749, 0.7477], ["F", "2i", 0.456, 0.4161, 0.2861]], "relaxed_in": "r²SCAN+U+rVV10 (U = 2.3 eV on Co)", "starting_structure": "a calculated one, made by putting other elements into a structure from the Materials Project or the Crystallography Open Database and relaxing it with the learned potential PET-OMat"}, "values": {"magnetic_order": "antiferromagnetic", "kind_of_order_is_decided_in_this_method": true, "net_moment_μB_per_formula_unit": 0.0, "site_moments_μB": {"Co": [2.97, -2.97], "F1": [0.04, -0.04], "F2": [0.04, -0.04], "F3": [0.2, -0.2]}, "list_of_orders": [{"order": "the ground state's order (spins opposed in all of the Co–Co pairs at 4.84 Å, all at 4.90 Å and all at 5.34 Å)", "energy_meV_per_magnetic_atom": -2.8}, {"order": "spins opposed in none of the Co–Co pairs at 4.84 Å, all at 4.90 Å and none at 5.34 Å", "energy_meV_per_magnetic_atom": -2.5}, {"order": "spins opposed in all of the Co–Co pairs at 4.84 Å, none at 4.90 Å and all at 5.34 Å", "energy_meV_per_magnetic_atom": -1.7}, {"order": "parallel spins", "energy_meV_per_magnetic_atom": 0}]}, "ground_state": {"method": "r²SCAN+U+rVV10", "program": "dft", "energy_above_hull_meV_per_atom": 14}, "notes_on_the_results": {"notes": ["By their coarse meshes of k-points, the list's energies can be several meV off.", "Spins are opposed in all of the Co–Co pairs at 4.85 Å and in all at 4.90 Å. The spins form alternating (111) layers, 3.6 Å apart.", "This is the lowest state found from 13 collinear starts. The list's distances and energies, per Co, are from rougher runs with fewer k-points, on the structure relaxed from parallel spins. With the two compared states relaxed and with the full k-points, this state lies 2.9 meV per Co below parallel spins. The list leaves out further states, from +2.1 up.", "The electrons with a U may settle in several states, and this is the lowest that a search found in this cell."]}}